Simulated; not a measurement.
{"formula": "Pb3Bi2Se6", "space_group": "R-3m", "property": "band gap", "method": {"name": "HSE06, without phonons or spin–orbit coupling, but for the values that name the coupling", "program": "dft", "known_error": "In our tests on 56 compounds of Tl, Pb or Bi, HSE06 without spin–orbit coupling missed the measured gap by 0.5 eV on average, and was usually too wide."}, "notes": ["The change that spin–orbit coupling makes to the gap is from HSE06 made self-consistent with it.", "The gap with the coupling is the one to compare with measurement.", "In our tests on 16 gaps under 4 eV, HSE06 with the coupling was 0.2 eV narrower than measured on average, and it can be 1 eV narrower in an ionic crystal.", "Coordinates of k are in the reciprocal axes of the conventional cell.", "The remaining notes are on the crystal's structure and ground state.", "The ground state's two gaps alone don't show whether spin–orbit coupling has inverted the bands."], "caution": "Some of these results are doubtful; see the notes after them.", "values": {"band_gap_eV": 0.87, "gap_type": "direct", "valence_top_at": "zone-boundary point k = (0, 0, 1.5)", "conduction_bottom_at": "zone-boundary point k = (0, 0, 1.5)", "least_direct_gap_eV": 0.87, "band_gap_with_spin_orbit_eV": 0.27, "least_direct_gap_with_spin_orbit_eV": 0.27}, "structure": {"cell": {"a": 4.243, "c": 61.252}, "sites": [["Pb", "3a", 0, 0, 0], ["Pb", "6c", 0, 0, 0.2737], ["Bi", "6c", 0, 0, 0.4535], ["Se", "6c", 0, 0, 0.0891], ["Se", "6c", 0, 0, 0.1889], ["Se", "6c", 0, 0, 0.363]], "relaxed_in": "r²SCAN+rVV10", "starting_structure": "a calculated one, made by putting other elements into a structure from the Materials Project or the Crystallography Open Database and relaxing it with the learned potential PET-OMat"}, "ground_state": {"method": "r²SCAN+rVV10", "program": "dft", "energy_above_hull_meV_per_atom": 4, "band_gap_eV": 0.71, "band_gap_with_spin_orbit_eV": 0.17, "magnetic_order": "none"}, "notes_on_the_results": {"notes": ["In so narrow a gap the coupling may have inverted the bands, which this calculation doesn't check."]}, "run_times": {"this_property": ["HSE06 single point with band energies, 2 runs (11 atoms, bands at 4 k-points): 25 s (49 k-points) and 27 s (25 k-points) on 16 vCPUs.", "HSE06+SOC single point with band energies, 3 runs (11 atoms, 49 k-points): from 2.7 min (bands at 1 k-point) to 9.1 min (bands at 3 k-points) on 32 vCPUs (Intel Xeon), summing to 17 min.", "Together these used 9.1 vCPU-hours."]}}